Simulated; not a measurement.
{"formula": "Cs2KCdF6", "space_group": "Fm-3m", "property": "magnetic ground state among collinear orders", "method": {"name": "r²SCAN", "program": "dft", "known_error": "On oxides and halides that come out as metals without a U in our tests, it told rightly whether a magnet has a net moment or is an antiferromagnet in 25 of 44, and gave moments to 32 of 38 that have no magnetic order. Its competing phases and elements may have used any of our builds. Put on one zero, their energies agreed within 0.13 meV per atom in nine of ten, but about one magnetic run in fifty ended in another state."}, "notes": ["The moments are spins alone, and a site's is that within a sphere whose radius is about 0.4 of its atom's shortest bond.", "Without a U, r²SCAN can turn an insulating oxide or halide with moments into a metal.", "r²SCAN can give a metal moments that are too large, or that the real one lacks, and can choose the wrong order."], "caution": "Some of these results are doubtful; see the notes after them.", "values": {"magnetic_order": "ferromagnetic", "kind_of_order_is_decided_in_this_method": false, "net_moment_μB_per_formula_unit": 1.0, "magnetisation_T": 0.058, "site_moments_μB": {"Cd": 0.2, "F": 0.14}, "spin_polarisation_at_fermi_level_percent": -100, "whole_band_gap_of_the_insulating_spin_eV": 6.62, "list_of_orders": [{"order": "parallel spins", "energy_meV_per_magnetic_atom": 0}, {"order": "spins opposed in 2/3 of the Cd–Cd pairs at 6.57 Å", "energy_meV_per_magnetic_atom": 2.4}, {"order": "spins opposed in 1/4 of the Cd–Cd pairs at 6.57 Å", "energy_meV_per_magnetic_atom": 15.0}, {"order": "spins opposed in half of the Cd–Cd pairs at 6.57 Å", "energy_meV_per_magnetic_atom": 37}]}, "structure": {"cell": {"a": 9.291}, "sites": [["Cs", "8c", 0.25, 0.25, 0.25], ["K", "4a", 0, 0, 0], ["Cd", "4b", 0.5, 0.5, 0.5], ["F", "24e", 0.2706, 0, 0]], "relaxed_in": "r²SCAN", "starting_structure": "a calculated one from the Alexandria database"}, "ground_state": {"method": "r²SCAN", "program": "dft", "energy_above_hull_meV_per_atom": 0}, "notes_on_the_results": {"notes": ["By their coarse meshes of k-points, the list's energies can be several meV off.", "The polarisation is averaged over about 0.1 eV, and is negative since it favours the minority spin.", "The crystal's relaxation began in space group C2/m with 10 atoms in the primitive cell, and ended within 0.03 Å of the higher symmetry of space group Fm-3m.", "The magnetic order is undecided, since the lowest states are too close to rank with confidence. One of them has opposed spins and no net moment, and the values are for another.", "This is the lowest state found from five collinear starts. The list's distances and energies, per Cd, are from rougher runs with fewer k-points, on the structure relaxed from parallel spins. With the two compared states relaxed and with the full k-points, the best other state lies 1.6 meV per Cd higher. The list leaves out the state without moments, which lies at +134.", "It is a half-metal, with its gap in the majority spin."]}}